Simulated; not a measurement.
{"formula": "La5Ir2O12", "space_group": "C2/m", "property": "altermagnetism and spin splitting", "method": {"name": "r²SCAN", "program": "dft", "known_error": "Its classing of a given order agreed with a second analysis for all 137 antiferromagnets in our tests, so it is as sure as the calculated order and structure."}, "notes": ["In the calculated order, spins are opposed in all of the Ir–Ir pairs at 3.05 Å and in none at 3.15 Å. The real crystal's pattern can be another.", "The values leave out spin–orbit coupling.", "The remaining notes are on the crystal's structure and ground state.", "The magnetic orders were compared without spin–orbit coupling, which is strong on Ir, and can change which is lowest.", "r²SCAN can choose the wrong magnetic order, or give one to a crystal that really has none."], "caution": "The crystal's structure or ground state is in some doubt; see the notes after the results.", "structure": {"cell": {"a": 12.89, "b": 6.2, "c": 7.67, "beta": 107.08}, "sites": [["La", "2a", 0, 0, 0], ["La", "4i", 0.3055, 0, 0.6646], ["La", "4i", 0.3069, 0, 0.1424], ["Ir", "4h", 0, 0.2464, 0.5], ["O", "4i", -0.0002, 0, 0.3353], ["O", "4i", 0.4989, 0, 0.6676], ["O", "8j", 0.1537, 0.2476, 0.0776], ["O", "8j", 0.159, 0.2627, 0.5792]], "relaxed_in": "r²SCAN", "starting_structure": "a calculated one from the Alexandria database"}, "values": {"is_altermagnet": false, "largest_spin_moment_within_a_sphere_μB": 0.6}, "ground_state": {"method": "r²SCAN", "program": "dft", "energy_above_hull_meV_per_atom": 0, "magnetic_order": "antiferromagnetic"}, "notes_on_the_results": {"notes": ["It isn't an altermagnet, since a translation takes one spin's atoms to the other's, which makes the two spins' bands the same at every k-point. None of the orders that were searched is one.", "The remaining notes are on the crystal's structure and ground state.", "The ground state's band edges weren't searched for again with spin–orbit coupling, so its gap with that may be too wide.", "Without a U, the gap in r²SCAN of a compound with moments on an open d shell can be several times too narrow."]}}